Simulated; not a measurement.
{"title": "First ligand exchange, on amorphous HfO₂ with 6.7 OH per nm²: TiCl₄ binds at O–H and loses Cl as HCl", "sort": "first ligand exchange", "process": "Steps of this sort occur in a precursor's half-cycle of atomic layer deposition. These molecules and this surface are one of many combinations that were calculated for comparison, and need not be a working process.", "equation": "O–H* + TiCl₄ → O–TiCl₃* + HCl", "notation": "A star marks what is bound to the surface.", "surface": "amorphous HfO₂ with 6.7 OH per nm²", "molecules": ["TiCl₄, titanium tetrachloride", "HCl, hydrogen chloride"], "series": [{"series": "on several surfaces: TiCl₄ binds at X–H and loses Cl as HCl", "what_changes": "the surface", "here": "amorphous HfO₂ with 6.7 OH per nm²"}, {"series": "on amorphous HfO₂ with 6.7 OH per nm²: MCl₄ binds at O–H and loses Cl as HCl", "what_changes": "the central atom M", "here": "Ti"}, {"series": "on amorphous HfO₂ with 6.7 OH per nm²: TiL₄ binds at O–H and loses L as HL", "what_changes": "the ligand L", "here": "Cl"}], "method": {"slab": "The slab was cut from a glass that the learned potential PET-MAD-S 1.6 quenched from the melt, and that r²SCAN+rVV10 relaxed to zero stress. Its lower part is held, and carries three split water molecules. That potential placed the water, and annealed the slab, and r²SCAN+rVV10 then chose among several forms. This is one patch of 1.2 nm² of one glass, whose sites differ from each other and from other patches'. For this record DFT relaxed all but the 49 held atoms of the slab's 105 (Hf₂₈H₁₄O₆₃), in a periodic cell of 11.05 by 10.82 Å at 92° (1.19 nm²) that is 27.5 Å high. Any DFT that went into making the slab beforehand, as for its lattice constants, was done in our DFT code, another plane-wave PAW code.", "dft": "Plane-wave PAW DFT in VASP 6.6.1, with a cutoff of 500 eV, the Γ point alone, Gaussian smearing of 0.01 eV and a dipole correction. Each gas is one molecule in a box, at the same cutoff. The PAW datasets are VASP's Cl_h, H_GW, Hf_sv_GW, O_GW_new and Ti_sv_GW, whose projectors are applied in real space on slabs. Structures were converged on r²SCAN+rVV10's own forces, to 0.03 eV/Å unless a doubt says otherwise, by our optimiser, in which a learned potential only chooses the next point. Each energy is then a single point from a fresh start, with its total moment held at a whole number. Where a closed shell on a slab had orbitals that polarise easily, or a narrow gap, a start with opposed moments was tried too, and a triplet if that won, if the gap was narrow or, in r²SCAN+rVV10, if one atom had filled and empty levels close together. A molecule with a small gap was tried at other total moments. Other methods began from r²SCAN+rVV10's moments, and on a slab kept an open shell's total. The lowest state is given, and that search can miss a lower one. The values in HSE06-D3(BJ), rev-vdW-DF2 and RPBE are such single points on r²SCAN+rVV10's structures, and not those methods' own minima or saddles. RPBE has no dispersion term, so can put a state that dispersion binds, as it does a large adsorbed molecule, far too high. Short launches in RPBE start each run, seed its spins, and print the charges of r²SCAN+rVV10's orbitals, which they then hold still. Their energies and forces, of which VASP can warn, aren't used.", "search": "Paths were searched with the potential PET-MAD (PET-MAD-S 1.6, learned from r²SCAN without spin), with D3(BJ) added. From 32 choices of reacting atoms it relaxed 224 poses with the bonds half made, tried to climb from 32 of them to saddles, and drove the bonds from 20 other starts, and found 13 paths, repeats included. The choices were of these sorts: at an OH bonded to one Hf, with that group's own hydrogen; at an OH bonded to two Hf, with that group's own hydrogen; at an OH bonded to one Hf, with the proton of a neighbour, an OH bonded to one Hf; at an OH bonded to one Hf, with the proton of a neighbour, an OH bonded to two Hf; at an OH bonded to two Hf, with the proton of a neighbour, an OH bonded to two Hf; at an OH bonded to two Hf, with that group's own hydrogen, from a start that also touches an OH bonded to one Hf; at an OH bonded to one Hf, with that group's own hydrogen, from a start that also touches an OH bonded to two Hf; at an OH bonded to two Hf, with that group's own hydrogen, from a start that also touches an O atom bonded to three Hf. A second learned potential made 185 further searches for saddles and relaxed 200 poses of the adsorbed gas. The path that is given began as the second potential's proposal. 6 of the lowest paths were then tried in DFT. The record gives one that runs downhill from the gas if there is one, and otherwise the lowest, preferring those without side reactions. A lower path, or another reaction altogether, may exist. Any barrier between the gas and the path's start wasn't searched for in DFT.", "zero_point_terms": "They are harmonic, from the vibrations of 11 atoms at and around the reacting bonds, with all the others held. Each is for r²SCAN+rVV10's own states, and needn't suit a method whose value is between others. DFT's are from central differences of 0.03 Å, which soften the turning of an X–H, so that a free H₂'s or HF's reads up to about 200i cm⁻¹. "}, "known_errors": ["This sort of step missed our check against measurements. Against 4 measured apparent activation energies, of silanes with silica's OH and of water with Al–CH₃, with zero-point terms added, r²SCAN+rVV10 was off by 0.27 eV on average (31% of their mean size), and too low in 2. On the same structures the error was 0.26 eV (30%) in HSE06-D3(BJ), 0.28 eV (33%) in rev-vdW-DF2, 0.48 eV (56%) in RPBE. Of 5 differences over 0.3 eV between those cases, r²SCAN+rVV10 had the right sign in 3, and was off by 0.45 eV (55%) on average. One reference was measured in supercritical CO₂, and one is our slope through two measured rates. No barrier of a metal precursor, or on a nitride, was checked. As a rough test of energies, one molecule's ligand exchanges in r²SCAN+rVV10 released this share of a whole cycle's measured heat, which includes the film's condensation: 72% for Al₂O₃. These checks, and any counts of repeated searches, are from calculations in our DFT code, another code. On our DFT code's structures for 81 cases, VASP's barriers and energies differed from that code's by a mean 0.016 eV in r²SCAN+rVV10 (1.4% of their mean size), by 0.009 eV or less in HSE06-D3(BJ) and RPBE (under 1%), and by 0.031 eV in rev-vdW-DF2 (3%). In the 38 quickest of 64 cases that were repeated whole, r²SCAN+rVV10's values differed by a median 0.013 eV (1%). But three of those searches ended with another path or site, and had values up to fourfold, or 1.5 eV, apart.", "In 97 random steps of this kind, searched with one potential, a second search with twice the tries found a path more than 0.1 eV lower, or one with no barrier, in 16, where barriers averaged 0.9 eV. Three slower ones hadn't ended, and neither search can find a mechanism that wasn't among its routes.", "In our DFT code, a finer k-mesh moved barriers and reaction energies by under 0.01 eV on average (under 1%), and by 0.17 eV at most.", "Energies are electronic ones, extrapolated to no smearing, with no zero-point, thermal or entropy terms and no spin–orbit coupling. They hold for this slab and coverage, and the slab's size wasn't varied for this case."], "doubts": ["Some of these results are doubtful; see the notes after them."], "reacting_bonds": {"site_and_mechanism": "at an OH bonded to one Hf, with the proton of a neighbour, an OH bonded to one Hf", "bonds_to_form": ["H104–Cl108", "Ti106–O100"], "bonds_to_break": ["O103–H104"], "pairs_that_the_search_drew_together": ["H101–O103"], "bonds_free_to_break_or_stay": ["Ti106–Cl108", "O100–H101"]}, "outcome": "No saddle was found. The atoms were dragged into the product's bonding, and fell out of it when they were let go. So as far as it was followed, the step needs only the rise to the products apart. The rest of the way to the gas wasn't calculated.", "values": [{"quantity": "rise with no saddle", "definition": "The energy of the products apart less that of the adsorbed complex. r²SCAN+rVV10 found no saddle on the way. The other methods didn't test for one.", "eV": {"r²SCAN+rVV10": 1.39, "HSE06-D3(BJ)": 1.28, "rev-vdW-DF2": 1.12, "RPBE": 0.1}, "agreement": "The slab's 3 methods with dispersion span 0.27 eV, or 19% of r²SCAN+rVV10's value.", "zero_point_term_to_add_eV": {"r²SCAN+rVV10": -0.15}}, {"quantity": "adsorption energy", "definition": "The energy of the adsorbed complex less that of the reactants apart. It's negative where the gas binds, before it reacts. Places near the reacting sites were searched, and DFT also began from the lowest pose of a separate search over the whole face.", "eV": {"r²SCAN+rVV10": -2.14, "HSE06-D3(BJ)": -2.33, "rev-vdW-DF2": -1.75, "RPBE": -0.27}, "agreement": "The slab's 3 methods with dispersion agree on the sign, and span 0.58 eV, or 27% of r²SCAN+rVV10's value. RPBE, without dispersion, has the same sign as r²SCAN+rVV10.", "zero_point_term_to_add_eV": {"r²SCAN+rVV10": 0.03}}, {"quantity": "reaction energy", "definition": "The energy of the products apart less that of the reactants apart. It's negative where the step releases energy. The surface after was relaxed from this path's end, and may not be in its lowest form.", "eV": {"r²SCAN+rVV10": -0.75, "HSE06-D3(BJ)": -1.05, "rev-vdW-DF2": -0.63, "RPBE": -0.17}, "agreement": "The slab's 3 methods with dispersion agree on the sign, and span 0.42 eV, or 56% of r²SCAN+rVV10's value. RPBE, without dispersion, has the same sign as r²SCAN+rVV10.", "zero_point_term_to_add_eV": {"r²SCAN+rVV10": -0.12}}, {"quantity": "reaction energy to the lowest product found", "definition": "The same equation's energy, to the lowest product of a separate search over sites and conformers, which a learned potential proposed and DFT relaxed. No path to that product was calculated. This case's series take this value. Its route or site, before it relaxed: at an OH bonded to one Hf, with the proton of a neighbour, an OH bonded to one Hf. In it O100 is bonded to H101, Ti106 and Hf71; H101 is bonded to O100; O103 is bonded to Ti106 and Hf55; Ti106 is bonded to O103, O100, Cl110, Cl109 and Cl107.", "eV": {"r²SCAN+rVV10": -1.48, "HSE06-D3(BJ)": -1.7, "rev-vdW-DF2": -1.2, "RPBE": -0.28}, "agreement": "The slab's 3 methods with dispersion agree on the sign, and span 0.50 eV, or 34% of r²SCAN+rVV10's value. RPBE, without dispersion, has the same sign as r²SCAN+rVV10."}], "notes": ["HSE06-D3(BJ)'s exact exchange is on VASP's coarser grid (PRECFOCK = Fast). "], "states": {"about": "All of these are r²SCAN+rVV10's, unless a key names another method. An atom's number is its place in the cell, and a bonded neighbour is any atom within about 1.3 times the sum of the covalent radii, which at a saddle can be a mere contact. Energies count from the surface before the step, with any arriving gas far away. Stiff vibrations are the harmonic ones above 1300 cm⁻¹, of the atoms around the reacting bonds alone. A slab's gap and edges are those of the whole thin slab at its k-points, surface states and underside included, so they aren't the material's own. Where a molecule has no bound empty level, its LUMO is a state of its box. The dipole is the whole cell's, and is positive where its positive end is on top. Bader's charges are from VASP's smooth valence density, in basins that critic2 found, and in tests lay up to 0.23 e from those of our DFT code (about 6% of Si's, and 10% of H's). ", "in_order": [{"state": "the surface before the step", "is": "a minimum", "lengths_Å": {"O103–H104": 0.96, "H101–O103": 2.19, "O100–H101": 0.97}, "stiff_vibrations_per_cm": [3643, 3839], "bonded_neighbours_Å": {"O100": "H101 0.97, Hf71 2.00", "H101": "O100 0.97", "O103": "H104 0.96, Hf55 2.03", "H104": "O103 0.96"}, "bader_charges_e": {"O100": -1.32, "H101": 0.65, "O103": -1.31, "H104": 0.62}, "gap_eV": {"r²SCAN+rVV10": 4.26, "HSE06-D3(BJ)": 5.26}, "band_edges_from_the_vacuum_eV": {"r²SCAN+rVV10": {"highest_filled": -5.68, "lowest_empty": -1.43}, "HSE06-D3(BJ)": {"highest_filled": -6.38, "lowest_empty": -1.11}}, "dipole_e_Å": 0.45}, {"state": "the arriving gas", "is": "a molecule of TiCl₄", "lengths_Å": {"Ti106–Cl108": 2.17}, "bonded_neighbours_Å": {"Ti106": "Cl110 2.17, Cl109 2.17, Cl107 2.17, Cl108 2.17", "Cl108": "Ti106 2.17"}, "bader_charges_e": {"Ti106": 2.01, "Cl108": -0.5}, "homo_lumo_gap_eV": {"r²SCAN+rVV10": 4.08, "HSE06-D3(BJ)": 5.12}}, {"state": "the adsorbed complex", "is": "a minimum off the path, the lowest that was found with the gas whole and none of the step's bonds parted, which may lie at another site", "energy_eV": -2.14, "lengths_Å": {"Ti106–Cl108": 2.31, "Ti106–O100": 2.01, "Ti106–O103": 2.06}, "stiff_vibrations_per_cm": [3737, 3755], "bonded_neighbours_Å": {"O100": "H101 0.97, Ti106 2.01, Hf71 2.15", "O103": "H104 0.97, Ti106 2.06, Hf55 2.15", "Ti106": "O100 2.01, O103 2.06, Cl107 2.24, Cl110 2.30, Cl108 2.31, Cl109 2.42", "Cl108": "Ti106 2.31"}, "bader_charges_e": {"O100": -1.31, "O103": -1.28, "Ti106": 2.2, "Cl108": -0.61, "sum over the atoms from the gas": -0.2}, "gap_eV": {"r²SCAN+rVV10": 2.19, "HSE06-D3(BJ)": 3.36}, "dipole_e_Å": -0.32, "other_bonds_since_the_reactants": "Hf71–Cl109 and O103–Ti106 formed"}, {"state": "the path's start", "is": "a minimum", "energy_eV": -1.78, "lengths_Å": {"H104–Cl108": 1.92, "Ti106–O100": 1.72, "O103–H104": 1.01, "H101–O103": 0.98, "Ti106–Cl108": 2.49, "O100–H101": 3.05}}, {"state": "the path's end", "is": "no minimum, but the point to which the atoms were dragged", "energy_eV": -0.86, "lengths_Å": {"H104–Cl108": 1.28, "Ti106–O100": 1.7, "O103–H104": 4.07, "H101–O103": 0.96, "Ti106–Cl108": 5.05, "O100–H101": 3.23}, "other_bonds_since_the_reactants": "O51–Hf55 parted"}, {"state": "the surface after the step", "is": "a minimum", "lengths_Å": {"Ti106–O100": 1.7, "H101–O103": 0.96, "O100–H101": 3.17}, "stiff_vibrations_per_cm": [3816], "bonded_neighbours_Å": {"O100": "Ti106 1.70, Hf71 2.09", "H101": "O103 0.96", "O103": "H101 0.96, Hf55 1.95", "Ti106": "O100 1.70, Cl110 2.22, Cl107 2.22, Cl109 2.23"}, "bader_charges_e": {"O100": -1.07, "H101": 0.65, "O103": -1.3, "Ti106": 2.07}, "gap_eV": {"r²SCAN+rVV10": 2.64, "HSE06-D3(BJ)": 3.83}, "band_edges_from_the_vacuum_eV": {"r²SCAN+rVV10": {"highest_filled": -6.37, "lowest_empty": -3.73}, "HSE06-D3(BJ)": {"highest_filled": -7.08, "lowest_empty": -3.25}}, "dipole_e_Å": 0.03}, {"state": "the leaving gas", "is": "a molecule of HCl", "lengths_Å": {"H104–Cl108": 1.28}, "stiff_vibrations_per_cm": [2971], "bonded_neighbours_Å": {"H104": "Cl108 1.28", "Cl108": "H104 1.28"}, "bader_charges_e": {"H104": 0.28, "Cl108": -0.28}, "homo_lumo_gap_eV": {"r²SCAN+rVV10": 7.8, "HSE06-D3(BJ)": 8.31}}]}, "structures": {"about": "Positions in Å of the reacting groups and the atoms that hold them, with the vacuum along +z. The slab is periodic in its plane, so two bonded atoms may be printed a cell apart. The minima and saddles are r²SCAN+rVV10's.", "the path's start": "Hf55 4.14 4.67 16.72; Hf71 7.49 6.62 15.34; O100 7.16 7.30 17.22; H101 4.89 6.26 18.99; O103 4.88 5.35 18.65; H104 5.83 5.06 18.86; Ti106 7.94 7.35 18.75; Cl107 8.30 9.66 18.70; Cl108 7.74 4.88 18.98; Cl109 6.28 7.58 20.32; Cl110 10.18 7.00 18.77", "the surface after the step": "Hf55 4.19 4.83 16.91; Hf71 7.47 6.64 15.32; O100 7.02 7.47 17.18; H101 5.01 6.11 19.23; O103 4.87 5.35 18.66; Ti106 7.87 7.45 18.65; Cl107 9.40 9.04 18.47; Cl109 6.41 7.93 20.27; Cl110 8.80 5.44 18.84"}, "notes_on_the_results": {"doubts": ["Off the path, the search met a minimum at -2.28 eV in r²SCAN+rVV10, in which bonds have already changed (O103–H104 parted). So there may be an easier way, and no value counts from it.", "The path starts where O100–H101 parted already. No path up to there was converged, so a higher saddle may come first.", "This path's product lies 0.7 eV above the lowest that was found in r²SCAN+rVV10, so the rise to it is this path's alone, and the step's may be far lower."]}, "run_times": ["search for the step's paths with the learned potential PET-MAD and D3(BJ) (110 atoms): 5,382 s on 16 vCPUs (AMD EPYC).", "first guesses at the step's saddles with the learned potential PET-MAD and D3(BJ) (110 atoms): 268 s on 16 vCPUs (Intel Xeon).", "searches for saddles and their ends with a learned potential, and not DFT, 3 runs (110 atoms): 40 to 350 s each on one shared H100.", "turning groups about their bonds, with no energies: 3 s on 4 vCPUs (Intel Xeon).", "relaxations with a learned potential, and not DFT, 2 runs (108 to 110 atoms): 39 to 42 s each on one shared H100.", "checks of the proposed structures with the learned potential PET-MAD and D3(BJ), 2 runs (110 atoms): 36 to 298 s each on 8 vCPUs (Intel Xeon).", "r²SCAN+rVV10 relaxation in VASP, with the learned potential PET-MAD choosing the steps, 10 runs (105 to 110 atoms): 418 to 1,308 s each on 32 vCPUs (AMD EPYC, Intel Xeon).", "r²SCAN+rVV10 single point in VASP, after a rough start in RPBE, 12 runs (105 to 110 atoms): 240 to 1,203 s each on 32 vCPUs (AMD EPYC, Intel Xeon).", "r²SCAN+rVV10 relaxation of a molecule in VASP, with the learned potential PET-MAD choosing the steps, 2 runs (2 to 5 atoms): 71 to 191 s each on 8 vCPUs (AMD EPYC).", "r²SCAN+rVV10 single point of a molecule in VASP, after a rough start in RPBE, 2 runs (2 to 5 atoms): 154 to 210 s each on 8 vCPUs (AMD EPYC, Intel Xeon).", "r²SCAN+rVV10 search for saddles and their ends in VASP, with the learned potential PET-MAD choosing the steps (110 atoms): 30,637 s on 32 vCPUs (Intel Xeon).", "search for the lowest product with the learned potential PET-MAD and D3(BJ) (110 atoms): 484 s on 16 vCPUs (AMD EPYC).", "rev-vdW-DF2 single point in VASP, after a rough start in RPBE, 4 runs (105 to 110 atoms): 262 to 800 s each on 16 vCPUs (AMD EPYC, Intel Xeon).", "RPBE single point in VASP, after a rough start in RPBE, 4 runs (105 to 110 atoms): 204 to 346 s each on 16 vCPUs (AMD EPYC, Intel Xeon).", "HSE06-D3(BJ) single point in VASP, after a rough start in RPBE, 4 runs (105 to 110 atoms): 696 to 1,275 s each on 32 vCPUs (AMD EPYC).", "rev-vdW-DF2 single point of a molecule in VASP, after a rough start in RPBE, 2 runs (2 to 5 atoms): 37 to 841 s each on 8 vCPUs (AMD EPYC).", "RPBE single point of a molecule in VASP, after a rough start in RPBE, 2 runs (2 to 5 atoms): 19 to 155 s each on 8 vCPUs (AMD EPYC).", "HSE06-D3(BJ) single point of a molecule in VASP, after a rough start in RPBE, 2 runs (2 to 5 atoms): 31 to 67 s each on 8 vCPUs (AMD EPYC).", "r²SCAN+rVV10 force constants by finite differences in VASP, 3 runs (105 to 110 atoms): 2,222 to 5,247 s each on 32 vCPUs (AMD EPYC, Intel Xeon).", "r²SCAN+rVV10 force constants by finite differences in VASP, 2 runs (2 to 5 atoms): 307 to 1,065 s each on 8 vCPUs (AMD EPYC, Intel Xeon)."]}